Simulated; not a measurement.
{"series": "Al(N(CH3)2)Br*, on the clean faces of conductors", "what_changes": "the face", "about": "These values are gathered from the members' own records, and the series may have further members that aren't given here. A pair of members is compared in the methods that have both. The methods disagree on it if two put it in opposite orders, each by more than any stated margin, and it's otherwise too close to tell if one is within that margin. Signs are counted likewise. A percentage is null where the mean size is within the margin. Agreement between methods doesn't show that they're right.", "quantities": [{"quantity": "the energy of Al(solid) + HBr(g) + 2 CH4(g) + NH3(g) → Al(N(CH3)2)Br* + 3 H2(g), in eV", "methods_and_checks": ["Plane-wave PAW DFT. rev-vdW-DF2 made the structures and vibrations, from starts that learned potentials proposed, and r²SCAN+rVV10, optB88-vdW and RPBE are single points on those structures. optB88-vdW is close kin to rev-vdW-DF2, so their agreement shows little, and RPBE has no dispersion, so it binds large fragments too weakly. A star marks what is adsorbed. Each fragment is alone in its cell on a clean face, where a film that grows is crowded and rough. Energies are electronic, with no zero-point energy unless they say so. Against 9 binding energies of H, O and small molecules on Ru, Rh and Ir, derived from measurements, the mean absolute error was 0.33 eV (29% of the mean size) in rev-vdW-DF2, 0.49 (43%) in r²SCAN+rVV10, 0.33 (29%) in optB88-vdW and 0.29 (25%) in RPBE. In rev-vdW-DF2, all of them were too strong. RPBE's error is mostly that of NH₃ and two alkanes, which it binds too weakly or not at all. In rev-vdW-DF2, 7 differences between them of over 0.2 eV (0.61 on average) were 25% off, and 100% had the right sign. So rev-vdW-DF2 missed our pass mark (0.2 eV and 25%, with differences under 50% off and 85% right in sign). Trends between faces are barely tested. No measured case had a halogen, a precursor or a large ligand, or was on Mo or a compound. In all 26 whole reactions that were checked against tabulated enthalpies (of metal halides, carbonyls and RuO₄), all four methods put the way from the gaseous precursor to the film too far uphill, by a mean 1.6 to 1.9 eV a molecule (47% to 57% of the mean size). Their spread doesn't show this error, and how it's shared among the steps is unknown."], "members": [{"member": "Al₃Sc(111)", "rev-vdW-DF2": -0.92, "r²SCAN+rVV10": -0.78, "optB88-vdW": -1.19, "RPBE": 0.4}, {"member": "Al₃Ta(110)", "rev-vdW-DF2": -1.21, "r²SCAN+rVV10": -1.12, "optB88-vdW": -1.41, "RPBE": 0.16}, {"member": "Al₃Ti(110)", "rev-vdW-DF2": -1.42, "r²SCAN+rVV10": -1.33, "optB88-vdW": -1.63, "RPBE": -0.07}, {"member": "D0₂₃-ZrAl₃(110)", "rev-vdW-DF2": -1.45, "r²SCAN+rVV10": -1.32, "optB88-vdW": -1.65, "RPBE": -0.1}, {"member": "γ-TiAl(110)", "rev-vdW-DF2": -1.5, "r²SCAN+rVV10": -1.44, "optB88-vdW": -1.72, "RPBE": -0.18}], "agreement": {"margin": 0.05, "all methods but RPBE": {"on_each_member's_sign": {"agree": 5, "disagree": 0}, "on_each_pair's_order": {"agree": 8, "disagree": 0, "too_close_to_tell": 2}}, "all methods": {"on_each_member's_sign": {"agree": 3, "disagree": 2}, "on_each_pair's_order": {"agree": 8, "disagree": 0, "too_close_to_tell": 2}}, "r²SCAN+rVV10 against rev-vdW-DF2": {"on_each_member's_sign": {"agree": 5, "disagree": 0}, "on_each_pair's_order": {"agree": 8, "disagree": 0, "too_close_to_tell": 2}, "mean_difference": 0.102, "mean_absolute_difference_as_percent_of_the_mean_size": 7.8, "mean_absolute_difference_in_changes_between_members_as_percent_of_their_mean_size": 14.3}, "optB88-vdW against rev-vdW-DF2": {"on_each_member's_sign": {"agree": 5, "disagree": 0}, "on_each_pair's_order": {"agree": 8, "disagree": 0, "too_close_to_tell": 2}, "mean_difference": -0.22, "mean_absolute_difference_as_percent_of_the_mean_size": 16.9, "mean_absolute_difference_in_changes_between_members_as_percent_of_their_mean_size": 11.4}, "RPBE against rev-vdW-DF2": {"on_each_member's_sign": {"agree": 3, "disagree": 2}, "on_each_pair's_order": {"agree": 8, "disagree": 0, "too_close_to_tell": 2}, "mean_difference": 1.34, "mean_absolute_difference_as_percent_of_the_mean_size": 103.2, "mean_absolute_difference_in_changes_between_members_as_percent_of_their_mean_size": 9.3}}}]}